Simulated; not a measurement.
{"formula": "MgZnO2", "space_group": "Pmc2_1", "property": "a dopant's or impurity's charge states, levels and formation energy", "of": {"defect": "Ru on Mg's site"}, "series": ["Guests on Mg's site in MgZnO2 (Pmc2_1)", "Ru on Mg's site in different crystals"], "results": {"r²SCAN": {"method": {"name": "r²SCAN supercell at one k-point, searched from several starting structures in PBEsol, corrected for its size, and set against HSE06's band edges, with the energies of the states that are stable or nearly so from a larger supercell of 160 atoms", "program": "VASP 6.6.1 for the supercells and the alignment of the band edges, and our DFT code for the host's permittivities, gap in HSE06 and competing phases, with our own scripts for the search, the relaxations and the size correction", "known_error": "As it's run here, against 33 measured levels of 4d and 5d metals on a site (21 in Si or Ge), this method was 0.18 eV off on average, or 14% of the gap (35% at worst), and mostly too high, where guessing mid-gap is 26% off. Any that it didn't find in the gap (5) count as at its edge. That passed our mark. The tests of the method as it's run here weren't blind: the calculation, and our rules for which values count, were refined after results on those cases had been seen, though nothing was fitted to them. Formation energies were checked only for 8 interstitial 3d metals in Si, and were 0.43 eV (16%) from measured ones on average, and mostly too low.", "formation_energies": "They are VASP's, all lowered by 0.14 eV, which is our DFT code's difference from it on single points at a charge of +1, each with its own elements. That is because VASP's PAW files here are lighter. At a charge of +3 the shifted energy still lies about 0.24 eV above our DFT code's."}, "values": {"host_band_gap_in_HSE06_eV": 3.87, "stable_charges": [3, 2, 1, 0], "transition_levels": [{"charges": "+3/+2", "above_valence_band_eV": 0.48, "below_conduction_band_eV": 3.38}, {"charges": "+2/+1", "above_valence_band_eV": 1.7, "below_conduction_band_eV": 2.16}, {"charges": "+1/0", "above_valence_band_eV": 2.94, "below_conduction_band_eV": 0.92}], "formation_energy_with_fermi_level_at_valence_band_top_eV": {"+4": -1.93, "+3": -2.4, "+2": -1.92, "+1": -0.21, "0": 2.73, "-1": 6.94}, "formation_energy_with_fermi_level_in_mid_gap_eV": 1.72, "growth_for_these_energies": {"favours_the_defect": "most", "chemical_potentials_from_elements_at_0_K_eV": {"Ru": 0.0, "Mg": -4.15}, "in_equilibrium_with": ["the phases into which the crystal would decompose, in its place", "elemental Ru", "solid RuO₂ from the Materials Project", "solid MgO from the Materials Project"]}, "unpaired_electrons": {"+3": 1, "+2": 0, "+1": 5, "0": 4}, "capture_of_a_carrier": {"charge_before": 0, "captures": "hole", "zero_phonon_line_eV": 2.94, "relaxation_energy_eV": 1.0, "mean_phonon_energy_meV": 49, "huang_rhys_factor": 20.4, "classical_barrier_to_nonradiative_capture_eV": 0.94, "emission_peak_if_radiative_eV": 1.94, "emission_width_at_300_K_eV": 0.61}}, "bader_charges": {"method": "Bader's partition of r²SCAN's density in our DFT code, on VASP's structures and spins, in units of e. They are usually much smaller than formal charges.", "by_the_cell's_charge": {"+3": {"guest": 1.94, "atom_that_it_replaces": 1.74, "nearest_neighbours": [{"element": "O", "count": 4, "mean_charge": -1.12, "in_the_perfect_crystal": -1.5}]}, "+2": {"guest": 1.66, "atom_that_it_replaces": 1.74, "nearest_neighbours": [{"element": "O", "count": 4, "mean_charge": -1.19, "in_the_perfect_crystal": -1.5}]}, "+1": {"guest": 1.52, "atom_that_it_replaces": 1.74, "nearest_neighbours": [{"element": "O", "count": 4, "mean_charge": -1.31, "in_the_perfect_crystal": -1.5}]}, "0": {"guest": 1.09, "atom_that_it_replaces": 1.74, "nearest_neighbours": [{"element": "O", "count": 4, "mean_charge": -1.36, "in_the_perfect_crystal": -1.5}]}}}, "second_code": {"method": "Our DFT code repeated the stable states in r²SCAN as single points on VASP's structures and spins, with its own PAW files and its own energies of the elements. It then searched each for a lower electronic state, with the spin free and the atoms held. The structures, the band edges, any change in a larger supercell and any hydrogen-like estimate are taken from the first calculation, so those aren't checked.", "levels_above_valence_band": {"(+3/+2)": {"VASP_eV": 0.48, "dft_eV": 0.61, "difference_as_percent_of_the_gap": 3.4}, "(+2/+1)": {"VASP_eV": 1.7, "dft_eV": 1.81, "difference_as_percent_of_the_gap": 2.7}, "(+1/0)": {"VASP_eV": 2.94, "dft_eV": 2.94, "difference_as_percent_of_the_gap": -0.1}}, "formation_energy_from_the_elements_in_mid_gap": {"VASP_eV": 6.01, "dft_eV": 5.87, "difference_as_percent": -2.4}, "search_by_charge": {"+3": "It found no state more than 0.05 eV lower.", "+2": "It found no state more than 0.05 eV lower.", "+1": "It found no state more than 0.05 eV lower.", "0": "It found no state more than 0.05 eV lower."}}, "g0w0": {"method": "Our DFT code ran G₀W₀ from r²SCAN, without spin–orbit coupling, on the host's own cell, with a k-mesh of 4×3×3, and on the defect's closed shells, with the supercell's 64 sites and one k-point. A closed shell's quasiparticle gives the level with the atoms held, and our own code corrects that for the cell's size, taking its charge as a point. VASP's energy of the relaxation that follows is added where an electron leaves, and subtracted where one arrives. A level that takes several electrons at once is the mean of its steps. These levels weren't converged in the cell's size or checked against measurements, and a d or f level can depend strongly on the functional from which G₀W₀ starts.", "host's_gap_eV": 4.8, "levels": {"(+3/+2)": {"r²SCAN's_level_as_percent_of_HSE06's_gap": 12, "G₀W₀'s_level_above_its_valence_band_eV": 0.72, "as_percent_of_its_gap": 15, "steps": [{"from_charge": 2, "to_charge": 3, "G₀W₀'s_level_with_the_atoms_held_eV": -0.01, "r²SCAN's_relaxation_energy_eV": 0.62, "change_in_a_larger_supercell_eV": 0.11}]}}}}, "HSE06": {"method": {"name": "HSE06 supercell at one k-point, with the atoms relaxed from where r²SCAN left them after a search in PBEsol, and also from where the other hybrid did, and corrected for its size, with r²SCAN's changes of energy in a larger supercell of 160 atoms", "program": "Our DFT code, after the semilocal runs in VASP 6.6.1, with our own scripts for the search, the relaxations and the size correction", "known_error": "As it's run here, against 33 measured levels of 4d and 5d metals on a site (21 in Si or Ge), this method was 0.12 eV off on average, or 10% of the gap (32% at worst), and mostly too high, where guessing mid-gap is 26% off. Any that it didn't find in the gap (6) count as at its edge. That passed our mark. The tests of the method as it's run here weren't blind: the calculation, and our rules for which values count, were refined after results on those cases had been seen, though nothing was fitted to them."}, "values": {"host_band_gap_eV": 3.87, "stable_charges": [3, 2, 1, 0], "transition_levels": [{"charges": "+3/+2", "above_valence_band_eV": 0.3, "below_conduction_band_eV": 3.57}, {"charges": "+2/+1", "above_valence_band_eV": 1.77, "below_conduction_band_eV": 2.1}, {"charges": "+1/0", "above_valence_band_eV": 2.74, "below_conduction_band_eV": 1.13}], "capture_of_a_carrier": {"charge_before": 0, "captures": "hole", "zero_phonon_line_eV": 2.74, "relaxation_energy_eV": 0.96, "mean_phonon_energy_meV": 60, "huang_rhys_factor": 16.1, "classical_barrier_to_nonradiative_capture_eV": 0.82, "emission_peak_if_radiative_eV": 1.77, "emission_width_at_300_K_eV": 0.62}}}, "DD-RSH-CAM": {"method": {"name": "DD-RSH-CAM supercell at one k-point, with the atoms relaxed from where r²SCAN left them after a search in PBEsol, and also from where the other hybrid did, and corrected for its size, with r²SCAN's changes of energy in a larger supercell of 160 atoms", "program": "Our DFT code, after the semilocal runs in VASP 6.6.1, with our own scripts for the search, the relaxations and the size correction", "known_error": "As it's run here, against 31 measured levels of 4d and 5d metals on a site (21 in Si or Ge), this method was 0.17 eV off on average, or 13% of the gap (32% at worst), and mostly too high, where guessing mid-gap is 25% off. Any that it didn't find in the gap (6) count as at its edge. That passed our mark. It gave no value for 2 more. The tests of the method as it's run here weren't blind: the calculation, and our rules for which values count, were refined after results on those cases had been seen, though nothing was fitted to them."}, "values": {"host_band_gap_eV": 5.73, "stable_charges": [3, 2, 1, 0], "transition_levels": [{"charges": "+3/+2", "above_valence_band_eV": 1.2, "below_conduction_band_eV": 4.54}, {"charges": "+2/+1", "above_valence_band_eV": 2.17, "below_conduction_band_eV": 3.56}, {"charges": "+1/0", "above_valence_band_eV": 4.03, "below_conduction_band_eV": 1.7}]}}}, "formation_energy_from_the_elements_in_mid_gap": {"about": "The guest comes from its element at 0 K, and any atom that it replaces returns to its own, so no compound limits their chemical potentials. The Fermi level is in the middle of HSE06's gap, and each method has its own lowest charge there. The elements have r²SCAN's structures and magnetic orders in each method, but for weak moments and moves worth under 0.05 eV, and any change that r²SCAN found in a larger supercell is added in each. Unless it's noted otherwise, the r²SCAN and rev-vdW-DF2 values are VASP's, shifted by our DFT code's difference from it on single points in r²SCAN. The HSE06 value comes from the same code and supercells as its levels, with no dispersion forces. The rev-vdW-DF2 value comes from single points in VASP on r²SCAN's structures and spins, at each charge within 0.5 eV of the lowest in r²SCAN. HSE06's and rev-vdW-DF2's formation energies haven't been checked against measurements. The charge in mid-gap is +1 in r²SCAN, +1 in HSE06, +2 in rev-vdW-DF2. HSE06's value rests on elemental Ru, and a hybrid is poorly suited to a metal with partly filled d bands.", "r²SCAN": {"program": "VASP, shifted towards our DFT code", "charge": 1, "energy_eV": 5.87}, "HSE06": {"program": "our DFT code", "charge": 1, "energy_eV": 5.43, "by_charge_with_fermi_level_at_valence_band_top_eV": {"+3": 1.44, "+2": 1.73, "+1": 3.5, "0": 6.24}}, "rev-vdW-DF2": {"program": "VASP, shifted towards our DFT code", "charge": 2, "energy_eV": 6.17}, "agreement": {"on_the_sign": "they agree", "spread_eV": 0.74, "spread_as_percent_of_the_mean_size": 13}}, "explaining_quantities": {"about": "These are for the first supercell, and the charges that came out stable, except those whose energy is only an estimate. Each functional relaxes from the last one's structure, and stops once it's predicted to gain under 8 meV more (16 in r²SCAN, after its first step), so distances may be a few hundredths of an Å off its own minimum, or still the last one's. One k-point can split bonds that should be equal, by as much as 6% for a soft centre in a narrow gap, and so a splitting of that size doesn't show a real distortion. A guest's move off its site may be false too. Orbitals are Kohn–Sham ones at the supercell's one k-point, which misses the band edges, and count from that functional's own valence-band top with no correction for the cell's charge, so they aren't transition levels. The nearest atoms needn't all be bonded.", "host_band_edges_on_r²SCAN's_structure_with_the_mean_potentials_aligned": {"r²SCAN": {"valence_band_top_eV": 0.0, "conduction_band_bottom_eV": 2.66}, "HSE06": {"valence_band_top_eV": -0.92, "conduction_band_bottom_eV": 2.95}}, "host_static_permittivity_in_r²SCAN_principal_values": [6.5, 6.9, 7.7], "r²SCAN": {"moments_and_shares": "within VASP's atomic spheres", "nearest_atoms_of_the_replaced_atom_Å": {"O": [1.96, 1.96, 1.97, 1.97]}, "by_charge": {"+3": {"nearest_atoms_Å": {"O": [1.82, 1.84, 1.88, 2.02, 2.26]}, "guest_off_its_site_Å": 0.36, "largest_move_of_a_host_atom_Å": 0.57, "the_cell's_moment_μB": 1, "moment_on_the_guest_μB": 0.69, "highest_filled_orbital": {"eV": 0.26, "percent_on_the_guest": 54}, "lowest_empty_orbital": {"eV": 0.75, "percent_on_the_guest": 67}}, "+2": {"nearest_atoms_Å": {"O": [1.9, 1.9, 1.9, 2.04]}, "guest_off_its_site_Å": 0.3, "largest_move_of_a_host_atom_Å": 0.25, "the_cell's_moment_μB": 0, "highest_filled_orbital": {"eV": 0.68, "percent_on_the_guest": 63}, "lowest_empty_orbital": {"eV": 2.08, "percent_on_the_guest": 68}}, "+1": {"nearest_atoms_Å": {"O": [2.07, 2.07, 2.07, 2.08]}, "guest_off_its_site_Å": 0.02, "largest_move_of_a_host_atom_Å": 0.12, "the_cell's_moment_μB": 5, "moment_on_the_guest_μB": 3.69, "highest_filled_orbital": {"eV": 0.55, "percent_on_the_guest": 50}, "lowest_empty_orbital": {"eV": 2.16, "percent_on_the_guest": 82}}, "0": {"nearest_atoms_Å": {"O": [2.05, 2.06, 2.24, 2.27]}, "guest_off_its_site_Å": 0.33, "largest_move_of_a_host_atom_Å": 0.26, "the_cell's_moment_μB": 4, "moment_on_the_guest_μB": 3.14, "highest_filled_orbital": {"eV": 2.18, "percent_on_the_guest": 87}, "lowest_empty_orbital": {"eV": 3.19, "percent_on_the_guest": 86}}}}, "HSE06": {"moments_and_shares": "Hirshfeld's and Voronoi's, in our DFT code", "nearest_atoms_of_the_replaced_atom_Å": {"O": [1.96, 1.96, 1.97, 1.98]}, "by_charge": {"+3": {"nearest_atoms_Å": {"O": [1.77, 1.8, 1.85, 1.98]}, "guest_off_its_site_Å": 0.36, "largest_move_of_a_host_atom_Å": 0.57, "the_cell's_moment_μB": 1, "moment_on_the_guest_μB": 0.7, "highest_filled_orbital": {"eV": 0.21, "percent_on_the_guest": 40}, "lowest_empty_orbital": {"eV": 2.27, "percent_on_the_guest": 61}}, "+2": {"nearest_atoms_Å": {"O": [1.87, 1.87, 1.88, 2.0]}, "guest_off_its_site_Å": 0.29, "largest_move_of_a_host_atom_Å": 0.27, "the_cell's_moment_μB": 0, "highest_filled_orbital": {"eV": 0.68, "percent_on_the_guest": 50}, "lowest_empty_orbital": {"eV": 3.75, "percent_on_the_guest": 56}}, "+1": {"nearest_atoms_Å": {"O": [2.04, 2.04, 2.05, 2.05]}, "guest_off_its_site_Å": 0.01, "largest_move_of_a_host_atom_Å": 0.09, "the_cell's_moment_μB": 5, "moment_on_the_guest_μB": 3.72, "highest_filled_orbital": {"eV": 0.65, "percent_on_the_guest": 41}, "lowest_empty_orbital": {"eV": 3.67, "percent_on_the_guest": 74}}, "0": {"nearest_atoms_Å": {"O": [2.08, 2.08, 2.19, 2.23]}, "guest_off_its_site_Å": 0.2, "largest_move_of_a_host_atom_Å": 0.22, "the_cell's_moment_μB": 4, "moment_on_the_guest_μB": 3.2, "highest_filled_orbital": {"eV": 2.24, "percent_on_the_guest": 77}, "lowest_empty_orbital": {"eV": 4.65, "percent_on_the_guest": 8}}}}, "DD-RSH-CAM": {"moments_and_shares": "Hirshfeld's and Voronoi's, in our DFT code", "nearest_atoms_of_the_replaced_atom_Å": {"O": [1.96, 1.96, 1.96, 1.97]}, "by_charge": {"+3": {"nearest_atoms_Å": {"O": [1.76, 1.78, 1.83, 1.99, 2.1]}, "guest_off_its_site_Å": 0.33, "largest_move_of_a_host_atom_Å": 0.76, "the_cell's_moment_μB": 1, "moment_on_the_guest_μB": 0.79, "highest_filled_orbital": {"eV": 0.09, "percent_on_the_guest": 36}, "lowest_empty_orbital": {"eV": 4.55, "percent_on_the_guest": 64}}, "+2": {"nearest_atoms_Å": {"O": [1.84, 1.85, 1.85, 1.97]}, "guest_off_its_site_Å": 0.23, "largest_move_of_a_host_atom_Å": 0.23, "the_cell's_moment_μB": 0, "highest_filled_orbital": {"eV": 0.57, "percent_on_the_guest": 45}, "lowest_empty_orbital": {"eV": 6.0, "percent_on_the_guest": 44}}, "+1": {"nearest_atoms_Å": {"O": [2.04, 2.04, 2.04, 2.05]}, "guest_off_its_site_Å": 0.01, "largest_move_of_a_host_atom_Å": 0.08, "the_cell's_moment_μB": 5, "moment_on_the_guest_μB": 3.88, "highest_filled_orbital": {"eV": 0.37, "percent_on_the_guest": 33}, "lowest_empty_orbital": {"eV": 6.11, "percent_on_the_guest": 75}}, "0": {"nearest_atoms_Å": {"O": [2.11, 2.12, 2.18, 2.23]}, "guest_off_its_site_Å": 0.11, "largest_move_of_a_host_atom_Å": 0.21, "the_cell's_moment_μB": 4, "moment_on_the_guest_μB": 3.35, "highest_filled_orbital": {"eV": 2.32, "percent_on_the_guest": 76}, "lowest_empty_orbital": {"eV": 6.51, "percent_on_the_guest": 4}}}}}, "structure": {"host": {"relaxed_in": "r²SCAN", "relaxed_by": "our DFT code", "cell": {"a": 3.265, "b": 5.614, "c": 5.153}, "sites": [["Mg", "2a", 0, 0.1706, 0], ["Zn", "2b", 0.5, 0.333, 0.5002], ["O", "2a", 0, 0.1638, 0.6163], ["O", "2b", 0.5, 0.3324, 0.1146]], "starting_structure": "an ordered model of a disordered alloy, made by putting other elements into a structure from the Materials Project or the Crystallography Open Database and relaxing it with the learned potential PET-OMat"}, "defect_in_r²SCAN": {"supercell_vectors_Å": [[-6.529, 5.614, 5.153], [-6.529, 5.614, -5.153], [-6.529, -5.614, 5.153]], "the_16_nearest_atoms_from_the_guest_by_charge_Å": {"+3": [["O", 0.07, -1.81, 0.17], ["O", -1.55, 0.98, 0.17], ["O", 1.62, 0.95, 0.18], ["O", 0.03, 0.02, -2.02], ["O", 0.03, 0.02, 2.26], ["Mg", 0.04, -1.97, 2.26], ["Zn", -1.71, 1.03, 2.33], ["Zn", 1.78, 1.03, 2.29], ["Mg", -3.31, 0.03, -0.42], ["Mg", 3.36, 0.03, -0.42], ["Zn", -1.77, -2.87, -0.45], ["Zn", -1.58, 3.01, -0.44], ["Zn", 1.66, 2.97, -0.43], ["Zn", 1.86, -2.87, -0.45], ["Mg", 0.04, -1.85, -2.92], ["Zn", -1.61, 0.98, -2.93]], "+2": [["O", 1.63, 0.93, 0.28], ["O", 0.0, -1.88, 0.28], ["O", -1.64, 0.93, 0.28], ["O", 0.0, -0.01, -2.04], ["O", -0.01, -0.02, 2.63], ["Mg", 0.0, -1.97, 2.32], ["Zn", 1.71, 0.97, 2.36], ["Zn", -1.73, 0.97, 2.36], ["Mg", 3.32, -0.01, -0.35], ["Mg", -3.33, -0.01, -0.35], ["Zn", 1.63, 2.91, -0.36], ["Zn", -1.63, 2.91, -0.36], ["Zn", -1.74, -2.87, -0.36], ["Zn", 1.74, -2.87, -0.37], ["Mg", 0.0, -1.88, -2.86], ["Zn", 1.63, 0.94, -2.88]], "+1": [["O", -1.71, 0.97, 0.64], ["O", 1.71, 0.97, 0.64], ["O", 0.0, -1.97, 0.65], ["O", 0.01, -0.04, -2.08], ["O", 0.01, -0.04, 3.17], ["Zn", -1.68, 0.95, -2.62], ["Zn", 1.69, 0.95, -2.62], ["Zn", -1.64, 0.93, 2.66], ["Zn", 1.65, 0.93, 2.66], ["Mg", 0.0, -1.96, -2.62], ["Mg", 0.0, -1.93, 2.65], ["Zn", 1.64, 2.87, 0.01], ["Zn", -1.65, 2.86, 0.0], ["Mg", -3.31, -0.01, 0.01], ["Mg", 3.32, 0.0, 0.01], ["Zn", -1.69, -2.87, 0.0]], "0": [["O", -1.57, 1.23, 0.47], ["O", 0.32, -1.97, 0.51], ["O", 1.92, 1.08, 0.44], ["O", 0.24, 0.09, -2.26], ["Zn", -1.4, 1.07, 2.48], ["O", 0.23, 0.09, 3.04], ["Zn", -1.41, -2.71, -0.18], ["Mg", -3.08, 0.15, -0.18], ["Mg", 0.26, -1.81, 2.48], ["Zn", 1.86, 1.05, 2.41], ["Zn", -1.4, 1.05, -2.75], ["Mg", 0.24, -1.79, -2.76], ["Zn", -1.4, 3.05, -0.21], ["Zn", 1.97, -2.76, -0.2], ["Zn", 1.88, 1.05, -2.73], ["Zn", 1.87, 2.93, -0.18]]}}}, "notes": {"on all the methods": ["Charges from +4 to −4 were calculated, in a supercell of 64 atoms whose images lie 10.0 Å apart. There, at one mean-value k-point, away from Γ, VASP relaxed 135 defect structures with PBEsol, and then, with r²SCAN, the best at each charge that the defect held. A relaxation stops, often at its first step in the second functional, once it is predicted to gain under 4 meV more in the first or 8 meV in the second (16 after its first step), and that gain is counted. One that runs out of steps may have up to 50 meV left. The size correction (after Kumagai and Oba) uses a static permittivity of 6.5 to 7.7 by axis. Of the structures in PBEsol, 56 began from random distortions, at charges of +4, +3, +2, +1, 0 and −1. Where PBEsol left other forms near the best there, the lowest few were relaxed in r²SCAN too. Last, 15 in PBEsol began from the best structure of a nearby charge. That stage found no clearly lower state that is counted. Since the first supercell's size can decide between close structures, two more of them, at charges of +3 and 0, were relaxed in r²SCAN in a larger one too. No clearly lower state came of that.", "An electron that might trap itself beside it wasn't sought.", "Only the nearest neighbours are listed, so longer bonds may be left out.", "Every value leaves out spin–orbit coupling, which in r²SCAN hardly changes the host's gap.", "The host was relaxed with its symmetry kept. On a coarser k-mesh that both codes took, VASP's gap with the supercell's PAW files differs from our DFT code's in HSE06 by −0.040 eV (−1.0%), and in DD-RSH-CAM by −0.059 eV (−1.0%). The conduction-band bottom is set by our DFT code's gap, so depths below it from VASP's cells would change by as much against VASP's own.", "DD-RSH-CAM's share of exact exchange comes from the electronic permittivity in r²SCAN, and wasn't made self-consistent. Fitted to the screening in the random-phase approximation on r²SCAN's bands, its inverse range is 1.39 Å⁻¹.", "The search can still miss a lower structure. In 91 settled defects of a random sample, twelve further random starting structures at each charge that they held lowered the least energy at some Fermi level by over 0.1 eV in 11, in r²SCAN's first supercell. The median of those falls was 0.4 eV (17% of the gap), and the largest 1.9 eV. Counting unstable charges too, 27 of 424 states fell by over 0.1 eV. This record's values include no such further random structures.", "To scale any error here, 0.1 eV is 2.6% of this crystal's gap in HSE06. The tests and other runs of ours that the methods' notes cite mostly used earlier builds of the programs."], "on r²SCAN": ["Aligned by the mean electrostatic potential, HSE06's valence-band top lies 0.92 eV below r²SCAN's, and its conduction-band bottom 0.29 eV above r²SCAN's, whose gap is 2.66 eV with the supercell's settings. Unless it is said below, a deep level stays put while those edges move, so its depth changes by that edge's shift.", "With r²SCAN, VASP also relaxed the states that are stable or nearly so in a larger supercell, of 160 atoms whose images lie 13.1 Å apart, and corrected them likewise. That changed their energies by −0.13 eV at +3, −0.02 eV at +2, −0.03 eV at +1 and 0.00 eV at 0. The results include those changes, while the structures and the relaxation that follows a capture are the first cell's. Any other charge takes the change of the nearest one that was repeated. Counting from the valence-band top, the first cell alone gave (+3/+2) at 0.38 eV; (+2/+1) at 1.71 eV; (+1/0) at 2.92 eV. A still larger cell might move (+3/+2) by up to as much again, either way.", "No negative state was found to be stable in the gap (though the crossing (0/−1) lies only 0.35 eV inside the conduction band).", "At a charge of 0, with four unpaired electrons and 84% of the atoms' spin on one Ru, it has 4 O at 2.05 to 2.27 Å, where Mg had 4 O at 1.97 Å, and lies 0.3 Å off the site. At a charge of +1, with five unpaired electrons and 78% of the atoms' spin on one Ru, it has 4 O at 2.07 Å, where Mg had 4 O at 1.97 Å. At a charge of +2, it has 4 O at 1.90 to 2.04 Å, where Mg had 4 O at 1.97 Å, and lies 0.3 Å off the site. At a charge of +3, with one unpaired electron and 70% of the atoms' spin on one Ru, it has 4 O at 1.82 to 2.02 Å, where Mg had 4 O at 1.97 Å, and lies 0.4 Å off the site.", "These energies put the crystal 51 meV per atom above its competing phases of other formulas, so it is taken as level with them, which narrows the chemical potentials' range or fixes them.", "At a charge of 0 the defect can capture a hole from the valence-band top, which frees 2.94 eV. The atoms then move, by 3.7 amu^½ Å in mass-weighted distance, and give 1.00 eV to phonons, so the emission peaks at 1.94 eV. Of that relaxation, 0.32 eV is the correction for the cell's size, mostly for the ions' polarisation beyond it. The motion and its forces are only those within the cell. By the forces that set off that motion, the phonons' mean energy is 49 meV, and so the Huang–Rhys factor is 20. That makes the band 0.52 eV wide at half its height in the cold, and 0.61 eV at 300 K. The two states' parabolas cross 0.94 eV up, which is the classical barrier to capture without light. Any error in HSE06's gap passes into these energies. Stiff modes rule the phonons' mean energy, so the Huang–Rhys factor is a lower bound. This isn't the light of a transition within Ru's own d or f shells, which wasn't calculated. In our tests of an earlier version of this method in GaN, emission peaks were 0.15 to 0.9 eV too low, or 4 to 26% of its gap.", "At a charge of +2 at least one starting structure didn't settle, or moved atoms too far out for this cell, and is left out. Where Ru has a partly filled d or f shell, its levels are less sure, since r²SCAN misplaces such a shell.", "With the Fermi level at the valence-band top, the formation energy is 11.68 eV at a charge of −2, 17.01 eV at −3 and 23.37 eV at −4. By these runs those charges are never stable, and in a larger cell the defect may not keep them.", "O₂ is taken as no richer than at 1000 K and 1 bar, and all else is at 0 K. With the Fermi level less than 0.96 eV above the valence-band top its energy is below zero, so it would form until it had pushed the Fermi level back. No growth is in equilibrium with so unstable a crystal. ", "At a charge of +4, where it isn't stable, the last carriers may be the band's own, which only so small a cell holds near the defect. The size correction reaches 5.0 eV in the first supercell, so the energy at a charge of +4 and +3 is less sure. The level (+3/+2) lies inside r²SCAN's own valence band, and would leave the gap if it moved with that edge to HSE06's. HSE06 often makes so wide a gap too narrow, by a few tenths of an eV or, in the widest, by over 2 eV, so levels may lie further from one edge or both than is given, and one just inside the true gap may be missed. The edges' error also passes into the formation energies of charged states, and of those with a shallow or localised carrier.", "The chemical potentials rest on energies at 0 K in r²SCAN, by our DFT code, of the elements, the host and any competing phases, each relaxed within its symmetry and searched for lower magnetic states in small cells. Those phases were picked from lists of known and predicted crystals by earlier calculations and learned potentials' estimates, so one may have been missed. Unmeasured cells that seem to be only the host with a little of the guest weren't counted."], "on HSE06": ["Our DFT code then relaxed the perfect cell and twelve of the defect's structures in HSE06, on the same lattice. The perfect cell's atoms moved by up to 0.01 Å, which gained 0.01 eV, and the defect's structures were given the same moves beforehand. The valence-band top and the gap of 3.87 eV are HSE06's by our DFT code for the crystal's own cell, whose atoms were relaxed likewise, but on a k-mesh and with its symmetry kept. That hardly changed the gap.", "At each structure's end our DFT code searched for a lower electronic state, with the net spin free. The atoms were held in that search, so it can miss a state that is lower only once they have moved. For the states that count it found none more than 0.03 eV lower.", "At a charge of +3 the defect was also relaxed from the structure and spin that it has in DD-RSH-CAM, which gave no clearly lower state that it holds tightly.", "With r²SCAN, VASP also relaxed the states that are stable or nearly so in a larger supercell, of 160 atoms whose images lie 13.1 Å apart, and corrected them likewise. That changed their energies by −0.13 eV at +3, −0.02 eV at +2, −0.03 eV at +1 and 0.00 eV at 0. HSE06 wasn't run in that cell, and its energies at those charges are given the same changes. A still larger cell might move a level by up to as much again, either way. Any other charge takes the change of the nearest one that was repeated.", "As the Fermi level rises through the gap, the defect's charge goes from +3 to +2, then +1, then 0. (+3/+2) lies 0.30 eV above the valence-band top and 3.57 eV below the conduction-band bottom. (+2/+1) lies 1.77 eV above the valence-band top and 2.10 eV below the conduction-band bottom. (+1/0) lies 2.74 eV above the valence-band top and 1.13 eV below the conduction-band bottom. No negative state was found to be stable in the gap.", "Counting from the valence-band top, the study from r²SCAN's energies, in the same gap, has (+3/+2) at 0.48 eV; (+2/+1) at 1.70 eV; (+1/0) at 2.94 eV.", "At a charge of 0, with four unpaired electrons and 80% of the atoms' spin on one Ru, it has 4 O at 2.08 to 2.23 Å, where Mg had 4 O at 1.97 Å. At a charge of +1, with five unpaired electrons and 74% of the atoms' spin on one Ru, it has 4 O at 2.05 Å, where Mg had 4 O at 1.97 Å. At a charge of +2, it has 4 O at 1.87 to 2.00 Å, where Mg had 4 O at 1.97 Å, and lies 0.3 Å off the site. At a charge of +3, with one unpaired electron and 69% of the atoms' spin on one Ru, it has 4 O at 1.77 to 1.98 Å, where Mg had 4 O at 1.97 Å, and lies 0.4 Å off the site.", "The defect's own relaxation in HSE06 gained 0.19 eV at +4, 0.12 eV at +3, 0.09 eV at +2, 0.05 eV at +1, 0.04 eV at 0, 0.02 eV at −1, 0.05 eV at −2, 0.05 eV at −3 and 0.04 eV at −4.", "At a charge of 0 the defect can capture a hole from the valence-band top, which frees 2.74 eV. The atoms then move, by 2.5 amu^½ Å in mass-weighted distance, and give 0.96 eV to phonons, so the emission peaks at 1.77 eV. Of that relaxation, 0.33 eV is the correction for the cell's size, mostly for the ions' polarisation beyond it. The motion and its forces are only those within the cell. By the forces that set off that motion, the phonons' mean energy is 60 meV, and so the Huang–Rhys factor is 16. That makes the band 0.57 eV wide at half its height in the cold, and 0.62 eV at 300 K. The two states' parabolas cross 0.82 eV up, which is the classical barrier to capture without light. Any error in HSE06's gap passes into these energies. Stiff modes rule the phonons' mean energy, so the Huang–Rhys factor is a lower bound. This isn't the light of a transition within Ru's own d or f shells, which wasn't calculated. This hybrid's light, as it's calculated here, wasn't checked against measurement.", "At a charge of +2 at least one starting structure didn't settle, or moved atoms too far out for this cell, and is left out. Where Ru has a partly filled d or f shell, its levels are less sure, since its starting structures and spins come from semilocal functionals, and a hybrid too can misplace such a shell. That near the valence-band top, and at so high a charge, (+3/+2) may not lie in the gap at all, given the error of the correction for the cell's size.", "HSE06 often makes so wide a gap too narrow, by a few tenths of an eV or, in the widest, by over 2 eV, so levels may lie further from one edge or both than is given, and one just inside the true gap may be missed."], "on DD-RSH-CAM": ["Our DFT code then relaxed the perfect cell and twelve of the defect's structures in DD-RSH-CAM, on the same lattice. The perfect cell's atoms moved by up to 0.01 Å, which gained 0.01 eV, and the defect's structures were given the same moves beforehand. The valence-band top and the gap of 5.73 eV are DD-RSH-CAM's by our DFT code for the crystal's own cell, whose atoms were relaxed likewise, but on a k-mesh and with its symmetry kept. That widened the gap by 0.01 eV. DD-RSH-CAM's share of exact exchange falls from 100% at short range to 30% at long range, which is the inverse of the crystal's electronic permittivity, and is half way between at 0.3 Å.", "At each structure's end our DFT code searched for a lower electronic state, with the net spin free. The atoms were held in that search, so it can miss a state that is lower only once they have moved. For the states that count it found none more than 0.03 eV lower.", "At a charge of +3 the defect was also relaxed from the structure and spin that it has in HSE06, which gave no clearly lower state that it holds tightly.", "With r²SCAN, VASP also relaxed the states that are stable or nearly so in a larger supercell, of 160 atoms whose images lie 13.1 Å apart, and corrected them likewise. That changed their energies by −0.13 eV at +3, −0.02 eV at +2, −0.03 eV at +1 and 0.00 eV at 0. DD-RSH-CAM wasn't run in that cell, and its energies at those charges are given the same changes. A still larger cell might move a level by up to as much again, either way. Any other charge takes the change of the nearest one that was repeated.", "No negative state was found to be stable in the gap (though the crossing (0/−1) lies only 0.35 eV inside the conduction band).", "Counting from the valence-band top, the study from r²SCAN's energies, in HSE06's gap of 3.9 eV, has (+3/+2) at 0.48 eV; (+2/+1) at 1.70 eV; (+1/0) at 2.94 eV. That puts (+3/+2) 3.38 eV, (+2/+1) 2.16 eV and (+1/0) 0.92 eV below HSE06's conduction-band bottom.", "At a charge of 0, with four unpaired electrons and 84% of the atoms' spin on one Ru, it has 4 O at 2.11 to 2.23 Å, where Mg had 4 O at 1.97 Å. At a charge of +1, with five unpaired electrons and 77% of the atoms' spin on one Ru, it has 4 O at 2.04 Å, where Mg had 4 O at 1.97 Å. At a charge of +3, with one unpaired electron and 74% of the atoms' spin on one Ru, it has 5 O at 1.76 to 2.10 Å, where Mg had 4 O at 1.97 Å, and lies 0.3 Å off the site, and one O atom has moved 0.8 Å towards the defect's site.", "The defect's own relaxation in DD-RSH-CAM gained 0.48 eV at +4, 0.32 eV at +3, 0.18 eV at +2, 0.06 eV at +1, 0.10 eV at 0, 0.09 eV at −1, 0.13 eV at −2, 0.18 eV at −3 and 0.15 eV at −4.", "Of that relaxation, 0.35 eV is the correction for the cell's size, mostly for the ions' polarisation beyond it. The motion and its forces are only those within the cell. By the forces that set off that motion, the phonons' mean energy is 66 meV, and so the Huang–Rhys factor is 17. That makes the band 0.64 eV wide at half its height in the cold, and 0.70 eV at 300 K. The two states' parabolas cross 1.8 eV up, which is the classical barrier to capture without light. Any error in DD-RSH-CAM's gap passes into these energies. Stiff modes rule the phonons' mean energy, so the Huang–Rhys factor is a lower bound. This isn't the light of a transition within Ru's own d or f shells, which wasn't calculated. This hybrid's light, as it's calculated here, wasn't checked against measurement.", "At a charge of +2 at least one starting structure didn't settle, or moved atoms too far out for this cell, and is left out. Where Ru has a partly filled d or f shell, its levels are less sure, since its starting structures and spins come from semilocal functionals, and a hybrid too can misplace such a shell.", "In our tests on oxides of Zn, Cd or main-group metals, DD-RSH-CAM's gap was usually wider than the measured one, in nine of them by 0.7 eV on average. So this gap may be too wide, and levels may lie nearer one edge or both than is given."]}, "run_times": ["HSE06 single point, with a search for lower states, in our DFT code, 2 runs (64 atoms): 159 to 328 s each on 8 vCPUs (AMD EPYC, Intel Xeon).", "HSE06 relaxation, with a search for lower states, in our DFT code, 13 runs (64 atoms): 133 to 1,580 s each on 8 vCPUs (AMD EPYC, Intel Xeon).", "HSE06 band edges of the host in our DFT code (8 atoms): 12 s on 16 vCPUs (AMD EPYC).", "HSE06 relaxation of the host's own cell in our DFT code (8 atoms): 16 s on 8 vCPUs (AMD EPYC).", "HSE06 band edges of the host in our DFT code (8 atoms): 24 s on 8 vCPUs (AMD EPYC).", "DD-RSH-CAM single point, with a search for lower states, in our DFT code, 2 runs (64 atoms): 240 to 351 s each on 8 vCPUs (AMD EPYC).", "DD-RSH-CAM relaxation, with a search for lower states, in our DFT code, 13 runs (64 atoms): 191 to 3,983 s each on 8 vCPUs (AMD EPYC, Intel Xeon).", "DD-RSH-CAM band edges of the host in our DFT code (8 atoms): 14 s on 16 vCPUs (AMD EPYC).", "DD-RSH-CAM relaxation of the host's own cell in our DFT code (8 atoms): 81 s on 8 vCPUs (Intel Xeon).", "DD-RSH-CAM band edges of the host in our DFT code (8 atoms): 54 s on 8 vCPUs (Intel Xeon).", "HSE06 single point of a reference in our DFT code, 2 runs (2 atoms): 24 to 45 s each on 8 vCPUs (AMD EPYC).", "r²SCAN single point, with a search for lower states, in our DFT code, 5 runs (64 atoms): 29 to 235 s each on 8 vCPUs (AMD EPYC, Intel Xeon).", "r²SCAN single point of a reference in our DFT code, 2 runs (2 atoms): 4 to 10 s each on 8 vCPUs (AMD EPYC).", "G₀W₀ of the host in our DFT code (8 atoms): 10 s on 16 vCPUs (AMD EPYC).", "G₀W₀ of a doped supercell in our DFT code (64 atoms): 43 s on 16 vCPUs (AMD EPYC)."]}